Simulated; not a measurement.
{"formula": "Rb5Pu3O12", "space_group": "P-62m", "property": "orbital make-up of the electronic states", "method": {"name": "r²SCAN+U (U = 1 eV on Pu), with Löwdin's projections of the states", "program": "dft", "known_error": "We haven't tested it with a U on an f shell, and without a U another choice of orbitals often changes a share by 10 to 60% of itself, and typically moves a centre by 0.1 eV, or by 0.3 for an early metal's d and 0.7 for a metal's p."}, "notes": ["The DFT code projects the states on free atoms' orbitals, made orthogonal by Löwdin's method, and our own script averages over energy, so counts and shares are approximate.", "A shell's centre is the mean energy of the middle 80% of its filled states, over all its element's atoms, and its marks are the means around their 10% and 90% points. Its count includes its share of the bonds, so a formally empty shell has one too.", "What a shell has below the lowest energy that is counted, as in the 2s bands of N, O and F, is left out, so its count can be short.", "Energies are from the Fermi level, and states are counted down to −12 eV, or −17 for Rb 4p. A shell may have gaps between its marks, so its centre is a mean and needn't be a level. Weight in a distant band can pull a mark far out, and the centre too.", "The U lowers the filled states of the shell that it acts on and raises the empty ones, so these figures depend on its size.", "In reality the 5f states of Pu are much changed by spin–orbit coupling and by correlation, which are left out, so their figures are only a rough guide.", "Densities of states are of both spins, and are converged to about 5%, except beside narrow peaks and in dips. Those at the Fermi level are averaged over about 0.1 eV, so beside a steep edge they take in its tail.", "The empty d shell of Rb isn't projected on, though those of Ca, Sr and Ba are. So the other atoms' figures take in part of that weight, and can read up to about a fifth higher than they would beside one of those three.", "The rest of the states lies in shells that aren't named, such as most elements' outer s, or in no orbital, as between the atoms. Most metals' empty p shells aren't projected on, so their neighbours' counts and shares take in part of that weight.", "The d shell of Pu is wide enough to take in part of the neighbours' states, so its weight in the filled states and at the Fermi level can be too high.", "These states are calculated without spin–orbit coupling, which would split Rb 4p.", "The remaining notes are on the crystal's structure and ground state.", "r²SCAN+U can choose the wrong magnetic order, or give one to a crystal that really has none."], "caution": "The crystal's structure or ground state is in some doubt; see the notes after the results.", "structure": {"cell": {"a": 11.193, "c": 3.482}, "sites": [["Rb", "2c", "1/3", "2/3", 0], ["Rb", "3f", 0.2811, 0, 0], ["Pu", "3g", 0.658, 0, 0.5], ["O", "3f", 0.5398, 0, 0], ["O", "3f", 0.7748, 0, 0], ["O", "6k", 0.1909, 0.7575, 0.5]], "relaxed_in": "r²SCAN+U (U = 1 eV on Pu)", "starting_structure": "a calculated one from the Alexandria database"}, "values": {"filled_shells": {"Rb 4p": {"electrons_per_atom": 5.9, "centre_eV": -10.33, "lower_mark_eV": -10.8, "upper_mark_eV": -10.0}, "Pu 6d": {"electrons_per_atom": 1.6, "centre_eV": -4.23, "lower_mark_eV": -5.8, "upper_mark_eV": -2.7}, "Pu 5f": {"electrons_per_atom": 4.7, "centre_eV": -2.84, "lower_mark_eV": -4.0, "upper_mark_eV": -1.5}, "O 2p": {"electrons_per_atom": 4.6, "centre_eV": -3.22, "lower_mark_eV": -4.7, "upper_mark_eV": -1.6}}, "states_at_the_fermi_level_per_eV_per_atom": 0.045, "mean_states_per_eV_per_atom_in_ranges_from_the_fermi_level": {"−1.5 to 0 eV": 0.2, "−0.3 to 0 eV": 0.044, "0 to 0.3 eV": 0.052, "0 to 1.5 eV": 0.42}, "shares_at_the_fermi_level_percent": {"Pu 5f": 51, "O 2p": 40, "Pu 6d": 2, "the rest": 7}, "states_at_the_fermi_level_per_eV_per_atom_of_its_element": {"Pu 6d": 0.007, "Pu 5f": 0.15, "O 2p": 0.03}}, "ground_state": {"method": "r²SCAN+U", "program": "dft", "energy_above_hull_meV_per_atom": 22, "magnetic_order": "ferromagnetic", "kind_of_order_is_decided_in_this_method": false}, "notes_on_the_results": {"notes": ["Within 1.5 eV of the Fermi level the density of states, per eV and atom and averaged over about 0.1 eV, is highest (1.15) at +1.35 eV. Within 1.5 eV of the Fermi level it is lowest (0.044) at −0.40 eV.", "The remaining notes are on the crystal's structure and ground state.", "The ground state's moments on plutonium are the spins alone, without the orbital moments that spin–orbit coupling brings. The real moments on plutonium, and their order, may be quite different, or they may vanish.", "The magnetic order is undecided, since the lowest states are too close to rank with confidence.", "The electrons with a U may settle in several states, and this is the lowest that a search found in this cell.", "The crystal comes out as a metal with its U, which suits insulators: a U favours moments, and an order of charges or orbitals that would open a gap can be missed."]}, "run_times": {"this_property": ["r²SCAN+U single point with density of states (20 atoms, 160 k-points, 931-point k-mesh for the density of states, spin-polarised): 3.5 min on 16 vCPUs (Intel Xeon)."]}}